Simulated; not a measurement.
{"formula": "Mg2CrV3O8", "space_group": "R-3", "property": "electric field gradients and quadrupole couplings", "method": {"name": "r²SCAN+U (U = 1 eV on Cr and 1 eV on V)", "program": "dft", "known_error": "In our tests on 74 crystals, none a known magnet or with a U, 83 quadrupole couplings lay typically 10% from the measured ones, but small ones can be far off, and in four salts with nearly degenerate d orbitals Fe's Mössbauer splittings were mostly 1.6 to 3 times too large."}, "notes": ["The gradients are for atoms at rest. Vzz is the tensor's principal value of largest size. A coupling is the size of eQVzz/h, for the isotope's tabulated quadrupole moment Q (Stone, IAEA, INDC(NDS)-0833, 2021). A site's number counts its element's sites in the structure's order.", "The gradients are those of the magnetic state, whose order, uneven filling of the orbitals or slight distortion can give a site a gradient or an asymmetry that the structure's symmetry forbids. Where it makes a site's atoms differ, the largest is given. An NQR line leaves out the hyperfine field of that order, which would split it.", "The remaining notes are on the crystal's structure and ground state.", "In our tests on oxides, the gap in r²SCAN with a U missed measured ones by 0.5 eV on average, and was about as often too wide as too narrow.", "r²SCAN+U can choose the wrong magnetic order, or give one to a crystal that really has none.", "With a U, an order of the d orbitals can distort a crystal far more than it really does."], "caution": "The crystal's structure or ground state is in some doubt; see the notes after the results.", "values": {"sites": {"Mg": {"Vzz_1e21_V_per_m2": 0.29, "asymmetry": 0.0, "isotope": "25Mg", "quadrupole_coupling_size_MHz": 1.39, "highest_NQR_line_MHz": 0.418}, "Cr": {"Vzz_1e21_V_per_m2": -0.12, "asymmetry": 0.0, "isotope": "53Cr", "quadrupole_coupling_size_MHz": 0.437, "highest_NQR_line_MHz": 0.218}, "V": {"Vzz_1e21_V_per_m2": -7.68, "asymmetry": 0.32, "Vzz_axis": "at 75° to its shortest bond (to O)", "isotope": "51V", "quadrupole_coupling_size_MHz": 9.65, "highest_NQR_line_MHz": 2.05}, "O1": {"Vzz_1e21_V_per_m2": -0.93, "asymmetry": 0.0, "isotope": "17O", "quadrupole_coupling_size_MHz": 0.576, "highest_NQR_line_MHz": 0.173}, "O2": {"Vzz_1e21_V_per_m2": 1.18, "asymmetry": 0.71, "isotope": "17O", "quadrupole_coupling_size_MHz": 0.729, "highest_NQR_line_MHz": 0.203}}}, "structure": {"cell": {"a": 5.946, "c": 14.558}, "sites": [["Mg", "6c", 0, 0, 0.3745], ["Cr", "3a", 0, 0, 0], ["V", "9d", 0.5, 0, 0.5], ["O", "6c", 0, 0, 0.2388], ["O", "18f", 0.0274, 0.5053, 0.7516]], "relaxed_in": "r²SCAN+U (U = 1 eV on Cr and 1 eV on V)", "starting_structure": "a guess, made by putting other elements into another crystal's structure, and relaxing or resizing it with learned potentials"}, "ground_state": {"method": "r²SCAN+U", "program": "dft", "energy_above_hull_meV_per_atom": 2, "magnetic_order": "ferrimagnetic"}, "notes_on_the_results": {"notes": ["By Löwdin's projections, V's d orbitals hold 3.29 electrons, and dxy + dx²−y² − (dxz + dyz)/2 − dz² is −0.58, with z along the axis of Vzz. These counts move charge from anions to cations, so they compare only between sites with like neighbours, and to about 0.03 electron. A positive imbalance makes Vzz more positive, but uneven p orbitals, which aren't counted, often outweigh it.", "The remaining notes are on the crystal's structure and ground state.", "The crystal's structure is within 0.1 Å of space group R-3m.", "The crystal's relaxation began in space group R-3m with 14 atoms in the primitive cell, and didn't keep that symmetry.", "The electrons with a U may settle in several states, and this is the lowest that a search found in this cell."]}, "run_times": {"this_property": ["r²SCAN+U single point with electric field gradients (14 atoms, 7×7×7 k-mesh, spin-polarised): 23 s on 16 vCPUs (AMD EPYC).", "r²SCAN+U single point (14 atoms, 7×7×7 k-mesh, spin-polarised): 24 s on 16 vCPUs (AMD EPYC).", "Together these used 13 vCPU-minutes."]}}